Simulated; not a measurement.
{"formula": "Mn2RuRh", "space_group": "P4/mmm", "property": "optical response and colour of a metal", "method": {"name": "r²SCAN", "program": "dft", "known_error": "In our tests on 21 metals, its reflectance near 633 nm missed the measured one by 4 percentage points in the median, but by 19 to 28 in copper, TiN and AuAl₂, and in an earlier test by 38 in VN."}, "notes": ["The spectrum is that of independent particles, without local fields or spin–orbit coupling. The free electrons' damping isn't calculated, but taken as 0.1 eV. The transitions between bands are smeared by 0.1 eV, and their lifetimes, which would smooth peaks and dips, are left out.", "A reflectance is a flat surface's at normal incidence, and the colour is that of its mirror reflection in daylight. They and ε are means over polarisations. The film is free-standing and has that mean ε, and the sunlight is AM1.5G. The sphere is far smaller than the wavelength, and a value for a range is a mean over photon energy. The dip is the lowest clear local minimum from 390 to 750 nm, and its place is only rough.", "These are the figures of the magnetic order that is given, and can change much with that order. The plasma energy and colour can be far off if the moments are false.", "The lowest plasmon is taken as the first energy at which ε₁ rises through zero with an ε₂ under 2, or under 5 if that zero is sharp. The strongest peak of energy loss can lie far higher. Over 8 eV ε₁ often grazes zero, so the plasmon can be many eV wide, and another zero could have counted. Its energy hasn't been tested against measurement.", "The remaining notes are on the crystal's structure and ground state.", "r²SCAN can give a metal moments that are too large, or that the real one lacks, and can choose the wrong order.", "r²SCAN's large moments on Mn made several metals' volumes over 5% too large in our tests."], "values": {"unscreened_plasma_energy_of_free_electrons_eV": 4.46, "least_unscreened_plasma_energy_over_polarisations_eV": 4.23, "polarisation_of_plasmon_and_onset": "along c", "lowest_plasmon_eV": 9.27, "interband_onset_eV": null, "reflectance_percent": {"450 nm": 50, "550 nm": 55, "633 nm": 61, "650 nm": 62}, "permittivity_at_633_nm": {"ε1": -6.6, "ε2": 22}, "dip_in_reflectance": {"wavelength_nm": 420, "reflectance_percent": 49}, "interband_ε2": {"0.5 eV": 99, "0.75 eV": 81, "1 eV": 44, "1.25 eV": 40, "1.5 eV": 34, "2 eV": 21, "3 eV": 18, "5 eV": 9.8}, "plasmonic_quality_−ε1/ε2_at_633_nm": 0.3, "colour_CIELAB": {"L*": 79, "a*": 3, "b*": 5, "C*": 6}, "sunlight_absorbed_by_an_opaque_piece_percent": 37, "daylight_through_a_10_nm_film_percent": 23, "width_of_hyperbolic_range_eV": 0.0, "absorption_of_a_small_sphere_in_water_um2_per_um3": {"400 to 700 nm": 13, "700 to 1350 nm": 3.9}, "mean_interband_ε2_from_800_to_2500_nm": 57}, "structure": {"cell": {"a": 3.013, "c": 6.009}, "sites": [["Mn", "2g", 0, 0, 0.2495], ["Ru", "1c", 0.5, 0.5, 0], ["Rh", "1d", 0.5, 0.5, 0.5]], "relaxed_in": "r²SCAN", "starting_structure": "a calculated one from the Alexandria database"}, "ground_state": {"method": "r²SCAN", "program": "dft", "energy_above_hull_meV_per_atom": 27, "magnetic_order": "ferromagnetic"}, "notes_on_the_results": {"notes": ["The free electrons' plasma energy is 4.46 eV (4.2 across c and 4.9 along c). The plasmon is given for light polarised along c, where the crystal conducts best. That polarisation's ε₁ first rises through zero at 2.51 eV, but with an ε₂ of 16 that is too damped to count as a plasmon. The lowest zero that is sharp, or has little loss, is the plasmon at 9.27 eV.", "Up to 8 eV, the mean ε₂ of the transitions between bands has a local peak of 21 at 3.2 eV. For light polarised along c, the ε₂ of the transitions between bands is already over 1 at 0.3 eV, the lowest energy that is looked at, so no onset is given. A clear window, in which it stays under 1 just above the plasmon, is looked for only where the plasmon lies under 5 eV.", "The absorption of a small sphere of it in water has no strong, clear peak between 0.5 and 5 eV, but rises to 51 μm² per μm³ by 5 eV. The sphere's plasmon needs ε₁ near −3.5 and a small ε₂."]}, "run_times": {"this_property": ["r²SCAN single point with independent-particle optics (4 atoms, 3,872 k-points, 968-point k-mesh for the optics, 75 bands, k·p interpolation between the k-points, spin-polarised): 2.1 min on 4 vCPUs (AMD EPYC)."]}}